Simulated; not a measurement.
{"formula": "Yb5Ge3", "space_group": "P6_3/mcm", "property": "relaxed structure and formation energy", "method": {"name": "r²SCAN", "program": "our DFT code", "known_error": "On alloys and other crystals with few anions or none in our tests, it missed measured formation enthalpies by 0.05 eV per atom and volumes by 1.5% on average. Its competing phases and elements may have used any of our builds. Put on one zero, their energies agreed within 0.13 meV per atom in nine of ten, but about one magnetic run in fifty ended in another state."}, "notes": ["The values with spin–orbit coupling rest on a further run, with no atom moved and the spins started along c. All the others leave it out. In our tests on six compounds, our DFT code and VASP differed by 0.01 eV per atom on average in the coupling's effect on the formation energy.", "The hull is built from a list of measured and predicted phases of these elements, in the same method. Most of those were relaxed by a learned potential and then loosely by DFT, which in a few left the potential's cell as it was.", "A label such as Yb1 counts that element's sites, in the structure's order.", "The formation energy is relative to fcc Yb and diamond Ge.", "A real form can lie above another if it is made at high pressure or temperature. DFT can also misrank two forms, as r²SCAN puts rutile above anatase, and hcp Co above bcc.", "r²SCAN binds trivalent Yb too weakly, by about 0.6 eV for each Yb atom beyond its usual error, and divalent YbCl₂ by 0.4, in our tests against measurement. It also puts Yb's filled 4f levels too high, which narrows the gap of a compound of divalent Yb or closes it."], "caution": "Some of these results are doubtful; see the notes after them.", "values": {"formation_energy_eV_per_atom": -0.769, "energy_above_hull_meV_per_atom": 17, "cohesive_energy_eV_per_atom": 3.49, "band_gap_eV": 0.0, "states_at_fermi_level_per_eV_per_atom": null, "unenhanced_sommerfeld_coefficient_mJ_per_K2_per_mol_of_atoms": null, "density_g_per_cm3": 8.71, "volume_Å3_per_atom": 25.81, "magnetic_order": "ferrimagnetic", "kind_of_order_is_decided_in_this_method": false, "net_moment_μB_per_formula_unit": 1.38, "formation_energy_with_spin_orbit_eV_per_atom": -0.803, "band_gap_with_spin_orbit_eV": 0.0, "states_at_fermi_level_with_spin_orbit_per_eV_per_atom": null, "dimensions_of_bonding": 3, "is_polar": false, "nearest_neighbours_Å": {"Yb–Ge": 2.89}, "neighbours": {"Yb1": "6 Ge at 3.14 Å and 8 Yb (2 at 3.26 and 6 at 3.54 Å)", "Yb2": "5 Ge (2 at 2.89, 1 at 2.98 and 2 at 3.38 Å) and 4 Yb at 3.54 Å", "Ge": "9 Yb at 2.89 to 3.38 Å"}, "shortest_distances_of_other_pairs_Å": {"Ge–Ge": 3.87}, "lowest_mixture_of_other_formulas": [{"formula": "Yb2Ge", "space_group": "Pnma", "share_of_atoms": 0.625, "formation_energy_eV_per_atom": -0.725, "structure_is_from": "the Materials Project"}, {"formula": "Yb5Ge4", "space_group": "Pnma", "share_of_atoms": 0.375, "formation_energy_eV_per_atom": -0.854, "structure_is_from": "the Materials Project"}], "energy_above_that_mixture_meV_per_atom": 4}, "measured": ["Measured at an unlisted temperature: a = 8.413 Å and c = 6.474 Å (Pani and Palenzona, Journal of Alloys and Compounds 360, 151, 2003; COD 1533952). The relaxed volume is 4.1% larger. In the measured cell, the relaxed fractional coordinates put every atom within 0.19 Å of its measured place.", "Measured: volume 24.80 Å³/atom (diffraction)."], "structure": {"cell": {"a": 8.557, "c": 6.514}, "sites": [["Yb", "4d", "1/3", "2/3", 0], ["Yb", "6g", 0.2739, 0, 0.25], ["Ge", "6g", 0.622, 0, 0.25]], "relaxed_in": "r²SCAN", "before_relaxation": {"source": "a measured one from the Crystallography Open Database", "space_group": "P6_3/mcm", "cell": {"a": 8.413, "c": 6.474}, "sites": [["Yb", "4d", "1/3", "2/3", 0], ["Yb", "6g", 0.252, 0, 0.25], ["Ge", "6g", 0.6073, 0, 0.25]]}}, "notes_on_the_results": {"notes": ["DFT reaches this structure both by itself and after a learned potential has taken the relaxation's first steps. No distortion of lower symmetry was looked for, except any that an order of spins or orbitals brings, so the crystal may be unstable against one.", "The crystal lies 17 meV per atom above another structure of this formula, one built by analogy with a form of Yb₅Sn₃, in space group I4/mcm. That structure has a formation energy of −0.786 eV per atom and 25.1 Å³ per atom, and is listed with 16 atoms in its primitive cell. On its own mesh of k-points, that structure's gap is zero in r²SCAN.", "The relaxed crystal is itself among the listed phases, one from the Materials Project, and the Materials Project or the COD lists a sample in its space group.", "The magnetic order is undecided, since the lowest states are too close to rank with confidence. DFT often gives a metal weak moments that the real one lacks, so this one's may not be real.", "Spin–orbit coupling takes its largest spin moment from 0.32 to 0.21 μB.", "No value is given for the states at the Fermi level or the Sommerfeld coefficient, since the states vary too steeply with energy there for an average to describe them."]}, "run_times": {"relaxation_and_ground_state": ["Our DFT code, r²SCAN single point, 2 runs (16 atoms): 20 s (150 k-points, light settings) and 2.1 min (36 k-points, spin-polarised) on 4 vCPUs (AMD EPYC).", "Our DFT code, r²SCAN single point, 8 runs (spin-polarised): from 30 s (16 atoms, 150 k-points, light settings) to 2.0 min (16 atoms, 288 k-points) on 16 vCPUs (AMD EPYC), summing to 10 min.", "Our DFT code, r²SCAN relaxation, 2 runs (16 atoms, spin-polarised): 6.2 min (80 k-points, 5 steps) and 14 min (150 k-points, 7 steps) on 16 vCPUs (AMD EPYC).", "Our DFT code, r²SCAN single point (16 atoms, 36 k-points, spin-polarised): 2.8 min on 4 vCPUs (AMD EPYC).", "Our DFT code, r²SCAN single point, 8 runs (spin-polarised): from 2.0 min (32 atoms, 75 k-points, light settings) to 23 min (16 atoms, 150 k-points, light settings) on 16 vCPUs (AMD EPYC), summing to 81 min.", "Our DFT code, r²SCAN single point (32 atoms, 108 k-points, spin-polarised, light settings): 15 min on 32 vCPUs (Intel Xeon).", "Our DFT code, r²SCAN relaxation (16 atoms, 288 k-points, spin-polarised, 4 steps): 2.0 min on 16 vCPUs (AMD EPYC).", "Our DFT code, r²SCAN single point with band energies (16 atoms, 288 k-points, bands at 126 k-points, spin-polarised): 2.6 min on 16 vCPUs (AMD EPYC).", "Our DFT code, r²SCAN single point with density of states (16 atoms, 80 k-points, 640-point k-mesh for the density of states, spin-polarised): 88 s on 16 vCPUs (AMD EPYC).", "Our DFT code, r²SCAN+SOC single point with density of states, with its SCF unconverged (16 atoms, 80 k-points, 640-point k-mesh for the density of states): 38 min on 16 vCPUs (AMD EPYC).", "Our DFT code, r²SCAN+SOC single point with density of states (16 atoms, 80 k-points, 640-point k-mesh for the density of states): 82 min on 32 vCPUs (AMD EPYC).", "Together these used 93 vCPU-hours."]}}